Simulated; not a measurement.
{"formula": "Fe7Co", "space_group": "Im-3m", "property": "phonon-limited electrical resistivity", "method": {"name": "Harmonic phonons and their coupling to each spin's electrons by linear response in PBEsol, without spin–orbit coupling, and then the Boltzmann equation with the spins held in the ground state's order, whose result our own script scales to the converged plasma energies", "program": "dft", "known_error": "It leaves out magnons and disorder of the spins, and in our tests it gave 0.24 to 0.79 times the measured resistivities of seven magnets that are ordered at 300 K, and Fe's current a polarisation of 21%, against 77% measured in a film (arXiv:2412.20531)."}, "notes": ["Its metals are perfectly ordered here, and a real alloy of them may not be. The resistivity is the ordered model's. Scattering by disorder is left out, and can far outweigh the phonons', so the disordered alloy's may be many times higher.", "The mesh of phonons stands for a supercell 15 Å wide.", "The current is shared between the spins by Ziman's formula, as if only phonons scattered, and no collision flipped a spin.", "Magnons and disorder of the spins are left out. They add to the resistivity and mix the two spins' currents, the more so the nearer the ordering temperature is, which isn't calculated here.", "A magnet's phonons are interpolated plainly, with no correction from the mesh for the Fermi surface, which can put λ a fifth or more off.", "These numbers are for spins that are held in order, which can itself make directions differ. If the real crystal orders only below 300 K, or not at all, then at 300 K its current isn't polarised, and any disordered moments may scatter more than the phonons do.", "It's in PBEsol since the DFT code's linear response in r²SCAN doesn't take magnets.", "The remaining notes are on the crystal's structure and ground state.", "r²SCAN puts the magnetic metals Cr, Fe and Co too low in energy beside many of their compounds, so one that has been made can seem unstable, most of all where that element is among its competing phases.", "r²SCAN can give a metal moments that are too large, or that the real one lacks, and can choose the wrong order."], "caution": "Some of these results are doubtful; see the notes after them.", "structure": {"cell": {"a": 5.694}, "sites": [["Fe", "6b", 0, 0.5, 0.5], ["Fe", "8c", 0.25, 0.25, 0.25], ["Co", "2a", 0, 0, 0]], "relaxed_in": "r²SCAN", "starting_structure": "a calculated one from the Materials Project"}, "values": {"resistivity_300K_microohm_cm": 7.5, "current_weighted_mean_free_path_300K_nm": 12, "currents_spin_polarisation_towards_the_majority_percent": 27, "carriers_by_spin": {"majority": {"plasma_energy_eV": 4.9, "states_at_fermi_level_per_eV_per_atom": 0.69, "electron_phonon_coupling_lambda": 0.24, "transport_electron_phonon_coupling": 0.29}, "minority": {"plasma_energy_eV": 3.5, "states_at_fermi_level_per_eV_per_atom": 0.29, "electron_phonon_coupling_lambda": 0.25, "transport_electron_phonon_coupling": 0.25}}}, "ground_state": {"method": "r²SCAN", "program": "dft", "energy_above_hull_meV_per_atom": 8, "magnetic_order": "ferromagnetic"}, "notes_on_the_results": {"notes": ["The values aren't for the structure given, but for the one to which it relaxes again in PBEsol, where its volume is 5.2% smaller. The moments within its atoms' spheres are 17% below the ground state's, and its net moment is 17.54 μB per formula unit, against the ground state's 20.19.", "Any mean free path isn't scaled to the converged plasma energies, and its convergence wasn't checked. With an eighth of the points on the mesh for the Fermi surface, the resistivity differs by 5%. For a spin that carries much of the current, the density of states on the mesh for the Fermi surface is 4% below the converged one, so λ is probably about as much too low. The phonons' own mesh wasn't refined. The phonons were calculated directly at none of the wavevectors that would double the primitive cell, so an instability there could be missed."]}, "run_times": {"this_property": ["PBEsol single point, 2 runs (8 atoms, spin-polarised): 7 s (5×5×5 k-mesh) and 13 s (10×10×10 k-mesh) on 4 vCPUs (Intel Xeon Platinum 8259CL).", "PBEsol relaxation (8 atoms, 8×8×8 k-mesh, spin-polarised, 6 steps): 8 s on 4 vCPUs (AMD EPYC 9R45).", "PBEsol DFPT electron–phonon coupling with its ground state and Boltzmann resistivity (8 atoms, 6×6×6 k-mesh, 3×3×3 q-mesh, 18×18×18 fine k- and q-mesh, spin-polarised): 15 min on 60 vCPUs (AMD EPYC).", "Together these used 15 vCPU-hours."]}}